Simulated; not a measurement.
{"formula": "Zn2Si2As3P", "space_group": "C2", "property": "electronic permittivity and Born charges", "method": {"name": "HSE06 perturbation theory, with the ions held, on the structure from r²SCAN", "program": "dft", "known_error": "In our tests of HSE06 on 19 crystals without moments, the electronic permittivity was typically 2% from the measured one, and at worst 35% too low."}, "notes": ["Those differ slightly, which adds to the error of any difference between the runs, and can by itself fail a check.", "The structure's stability wasn't tested in HSE06.", "The remaining notes are on the crystal's structure and ground state.", "The gap in r²SCAN is typically 20 to 30% too narrow, by our tests."], "caution": "Some of these results are doubtful; see the notes after them.", "values": {"electronic_permittivity": null, "refractive_index": null, "principal_refractive_indices": null, "birefringence": null, "reflectance_below_the_gap": null, "electronic_polarisability_Å3_per_formula_unit": null, "electronic_permittivity_tensor": null, "born_charges_e": null}, "structure": {"cell": {"a": 12.112, "b": 5.557, "c": 5.537, "beta": 116.85}, "sites": [["Zn", "4c", 0.1212, 0, 0.8621], ["Si", "4c", 0.1232, 0.514, 0.3786], ["As", "2a", 0, 0.2726, 0], ["As", "4c", 0.2499, 0.7599, 0.2611], ["P", "2b", 0, 0.74, 0.5]], "relaxed_in": "r²SCAN", "starting_structure": "a calculated one from the Materials Project"}, "ground_state": {"method": "r²SCAN", "program": "dft", "energy_above_hull_meV_per_atom": 4, "magnetic_order": "none"}, "notes_on_the_results": {"notes": ["The numbers that follow are only as calculated, and are too unsure to count as results. The response to a field didn't converge with the k-points of our usual mesh, nor with those of a finer one.", "Electronic permittivity ε∞, with the ions held: 9.75 along b, and from 9.77 to 9.93 in the plane of a and c, with a mean of 9.82. Well below the gap and above the vibrations, the mean gives a refractive index of 3.133, and the birefringence is 0.029.", "Born charges in e, as means over directions: Zn +1.76 (principal values +1.55, +1.85 and +1.87), Si +1.90, As1 −1.71, As2 −1.73, P −2.12.", "Where the gap without exact exchange is narrow or closed, as it is here, HSE06's electronic permittivity can be far off."]}, "run_times": {"this_property": ["HSE06 single point (8 atoms, 48 k-points): 18 s on 16 vCPUs (AMD EPYC).", "HSE06 DFPT permittivity and Born charges with their ground state (8 atoms, 48 k-points): 15 min on 16 vCPUs (AMD EPYC).", "HSE06 DFPT permittivity and Born charges with their ground state (8 atoms, 240 k-points): 30 min on 32 vCPUs (AMD EPYC).", "r²SCAN DFPT permittivity and Born charges with their ground state (8 atoms, 48 k-points): 46 s on 16 vCPUs (AMD EPYC).", "r²SCAN DFPT permittivity and Born charges with their ground state, 2 runs (8 atoms): 27 s (240 k-points) and 89 s (128 k-points, 9×9×9 k-mesh for the density and further k-points of its own for the field's response) on 16 vCPUs (AMD EPYC).", "Together these used 21 vCPU-hours."]}}